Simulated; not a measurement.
{"formula": "CsSc(SeO3)2", "space_group": "Pnma", "property": "the gap in a hybrid whose exact exchange follows the crystal's screening at every distance", "method": {"name": "a range-separated dielectric-dependent hybrid, starting from the crystal as relaxed in r²SCAN", "program": "dft", "run_in": "DD-RSH-CAM with spin–orbit coupling", "in_general": "DD-RSH-CAM (Chen et al., 2018, Phys. Rev. Materials 2, 073803) has full exact exchange at short range, and at long range a share 1/ε∞, by r²SCAN. Elements beyond Ni bring spin–orbit coupling, except beside some lanthanides. Zero-point motion is omitted. On 37 semiconductors without O or Cu, at measured cells, its mean error was 0.16 eV, and plain HSE06's 0.22. Many oxides' gaps are 0.5 to 1 eV too wide. The DFT code gives the permittivity, the screening and the levels. Our own scripts fit the range, and find the band edges, taking levels between the k-mesh's points from a like hybrid of shorter range."}, "notes": ["The DFT code calculated the crystal as relaxed in r²SCAN, with no atom moved, and made its orbitals self-consistent in the dielectric-dependent hybrid DD-RSH-CAM. Here its share of exact exchange falls from 100% at short range to 31.5% at long range, and the rest is PBE's. The share is half way down when two electrons are 0.37 Å apart."], "structure": {"cell": {"a": 17.629, "b": 5.629, "c": 7.015}, "sites": [["Cs", "4c", 0.1064, 0.25, 0.1299], ["Sc", "4c", 0.3705, 0.25, 0.1465], ["Se", "4c", 0.0314, 0.25, 0.6091], ["Se", "4c", 0.2505, 0.25, 0.5844], ["O", "4c", 0.315, 0.25, 0.405], ["O", "4c", 0.4348, 0.25, 0.8848], ["O", "8d", 0.0524, 0.0139, 0.7518], ["O", "8d", 0.1953, 0.0164, 0.5209]], "relaxed_in": "r²SCAN", "starting_structure": "a measured one from the Crystallography Open Database"}, "values": {"band_gap_by_DD-RSH-CAM_in_eV": 7.83, "excess_of_the_least_direct_gap_over_the_band_gap_by_DD-RSH-CAM_in_eV": 0.03, "electronic_permittivity_by_r²SCAN": 3.17, "inverse_range_of_the_screening_in_Å⁻¹": 1.3}, "notes_on_the_results": {"notes": ["The share at long range is the inverse of the electronic permittivity, which by perturbation theory in r²SCAN is 3.17, the mean of the principal values 2.83, 3.28 and 3.40.", "The inverse range, μ = 1.30 Å⁻¹, is fitted to the screening, as calculated at 1590 wavevectors in the random-phase approximation on r²SCAN's bands.", "Band gap in DD-RSH-CAM, with spin–orbit coupling: 7.83 eV, indirect, from a point near k = (0, 0, 0.23) to the zone-boundary point k = (0, 0.5, 0.5). The least direct gap is 7.86 eV, at the zone-boundary point k = (0, 0.5, 0.5). Without the coupling the band gap is the same. The change that the coupling makes was found on a coarser k-mesh. Here k is in the reciprocal axes of the conventional cell."]}, "run_times": {"this_calculation": ["r²SCAN DFPT permittivity and Born charges with their ground state (40 atoms, 16 k-points, further k-points of its own for the field's response): 42 s on 16 vCPUs (AMD EPYC).", "RPA@r²SCAN dielectric matrix at one q-point with its ground state (40 atoms, 2 k-points, 2,904 empty bands, 100 eV screening cutoff): 3.4 min on 16 vCPUs (AMD EPYC).", "DD-RSH-CAM single point (40 atoms, 12 k-points): 2.0 min on 32 vCPUs (AMD EPYC).", "DD-RSH-CAM single point (40 atoms, 9 k-points): 2.1 min on 16 vCPUs (AMD EPYC).", "DD-RSH-CAM's screened stand-in single point with band energies (40 atoms, 12 k-points, bands at 9 k-points): 11 min on 32 vCPUs (AMD EPYC).", "DD-RSH-CAM's screened stand-in single point with band energies (40 atoms, 9 k-points, bands at 10 k-points): 8.3 min on 16 vCPUs (AMD EPYC).", "r²SCAN+SOC single point with band energies (40 atoms, 12 k-points, with a search for the band edges over many further k-points): 44 s on 16 vCPUs (AMD EPYC).", "DD-RSH-CAM+SOC single point (40 atoms, 9 k-points): 14 min on 32 vCPUs (AMD EPYC).", "DD-RSH-CAM's screened stand-in+SOC single point with band energies (40 atoms, 9 k-points, bands at 3 k-points): 14 min on 32 vCPUs (AMD EPYC).", "Together these used 26 vCPU-hours."]}}